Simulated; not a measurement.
{"formula": "Rb3GdBr6", "space_group": "C2", "property": "orbital make-up of the electronic states", "method": {"name": "r²SCAN+rVV10, with Löwdin's projections of the states", "program": "our DFT code", "known_error": "In our tests on 61 crystals, our DFT code and VASP agreed within 0.05 eV on a centre and 1 point on a share nine times in ten, but another choice of orbitals often changes a share by 10 to 60% of itself, and typically moves a centre by 0.1 eV, or by 0.3 for an early metal's d and 0.7 for a metal's p."}, "notes": ["Our DFT code projects the states on free atoms' orbitals, made orthogonal by Löwdin's method, and our own script averages over energy, so counts and shares are approximate.", "A shell's centre is the mean energy of the middle 80% of its filled states, over all its element's atoms, and its marks are the means around their 10% and 90% points. Its count includes its share of the bonds, so a formally empty shell has one too.", "r²SCAN puts Gd's filled 4f states about 3 eV too high, and its empty ones too low.", "Energies are from the valence-band top, and states are counted down to −12 eV, or −17 for Rb 4p, Gd 5d and Br 4p. A shell may have gaps between its marks, so its centre is a mean and needn't be a level. Weight in a distant band can pull a mark far out, and the centre too.", "The shares of the highest filled and the lowest empty state are means over any states that are degenerate with them. Those within 0.3 eV can differ, since a flatter band nearby can outweigh that state.", "The rest of the states lies in shells that aren't named, such as most elements' outer s, or in no orbital, as between the atoms. Most metals' empty p shells aren't projected on, so their neighbours' counts and shares take in part of that weight.", "The d shell of Gd is wide enough to take in part of the neighbours' states, so its weight in the filled states can be too high.", "These states are calculated without spin–orbit coupling, which would split Br 4p, Gd 4f and Rb 4p.", "The remaining notes are on the crystal's structure and ground state.", "The gap of a halide in r²SCAN+rVV10 is typically 25 to 35% too narrow, by our tests.", "r²SCAN+rVV10 can choose the wrong magnetic order, or give one to a crystal that really has none."], "caution": "The crystal's structure or ground state is in some doubt; see the notes after the results.", "structure": {"cell": {"a": 8.381, "b": 13.874, "c": 7.948, "beta": 110.99}, "sites": [["Rb", "2a", 0, 0, 0], ["Rb", "2a", 0, 0.3196, 0], ["Rb", "2b", 0, 0.8457, 0.5], ["Gd", "2a", 0, 0.6556, 0], ["Br", "4c", 0.1944, 0.6588, 0.7731], ["Br", "4c", 0.2142, 0.8013, 0.2166], ["Br", "4c", 0.2212, 0.5128, 0.2204]], "relaxed_in": "r²SCAN+rVV10", "starting_structure": "a calculated one, made by putting other elements into a structure from the Materials Project or the Crystallography Open Database and relaxing it with the learned potential PET-OMat"}, "values": {"filled_shells": {"Rb 4p": {"electrons_per_atom": 6.0, "centre_eV": -8.87, "lower_mark_eV": -9.0, "upper_mark_eV": -8.8}, "Gd 5d": {"electrons_per_atom": 1.7, "centre_eV": null, "lower_mark_eV": null, "upper_mark_eV": -1.0}, "Gd 4f": {"electrons_per_atom": 7.1, "centre_eV": -3.37, "lower_mark_eV": -3.4, "upper_mark_eV": -3.3}, "Br 4p": {"electrons_per_atom": 5.6, "centre_eV": -0.72, "lower_mark_eV": -1.5, "upper_mark_eV": -0.1}}, "shares_within_0.3_eV_of_the_valence_band_top_percent": {"Br 4p": 98, "the rest": 1}, "shares_within_0.3_eV_of_the_conduction_band_bottom_percent": {"Gd 4f": 98, "Br 4p": 1, "the rest": 1}, "shares_of_the_highest_filled_state_percent": {"Br 4p": 99, "the rest": 1}, "shares_of_the_lowest_empty_state_percent": {"Gd 4f": 99, "the rest": 1}, "other_spins_edge_below_the_valence_band_top_eV": 0.0, "other_spins_edge_above_the_conduction_band_bottom_eV": 1.1, "top_and_bottom_have_opposite_spins": true}, "ground_state": {"method": "r²SCAN+rVV10", "program": "our DFT code", "energy_above_hull_meV_per_atom": 70, "magnetic_order": "ferromagnetic", "kind_of_order_is_decided_in_this_method": false}, "notes_on_the_results": {"notes": ["Part of Gd 5d lies far down, among the s bands, which pull its lower mark down to −12.9 eV, and can pull its centre too, which comes out at −2.40 eV, so neither is given as a value.", "The highest energy at which Rb 4p holds most of the states is −8.77 eV, and the next band begins 5.35 eV above that.", "The remaining notes are on the crystal's structure and ground state.", "The magnetic order is undecided, since the lowest states are too close to rank with confidence. The spins lie 7.9 Å or more apart and hardly couple, so they would be paramagnetic at all but the lowest temperatures."]}, "run_times": {"this_property": ["Our DFT code, r²SCAN+rVV10 single point with density of states (10 atoms, 4×4×4 k-mesh, 8×8×8 k-mesh for the density of states, spin-polarised): 3.5 min on 16 vCPUs (Intel Xeon)."]}}